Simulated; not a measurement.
{"formula": "KHgF3", "space_group": "Pm-3m", "property": "Seebeck coefficient against doping and temperature", "of": {"carriers": "holes"}, "method": {"name": "Boltzmann equation at a constant relaxation time, on HSE06's bands with spin–orbit coupling, as our own script fitted them to its levels and r²SCAN's", "program": "The DFT code and BoltzTraP2 26.3.1", "known_error": "In our tests on 16 doped crystals with gaps under 1 eV in r²SCAN, it missed 66 measured coefficients by 20 μV/K in the median, and nine in ten by under 70."}, "notes": ["BoltzTraP2 interpolated the bands from 174 k-points that symmetry leaves distinct, and misses further points near the edges by about 1 meV.", "Each mass is that of one parabolic band with as many holes and the same conductivity or Seebeck coefficient.", "While one sign of carrier conducts, the coefficient depends on how the relaxation time changes with energy, and not on its length. The second set of values has scattering in proportion to the density of states, which in doped crystals missed measurements by more, nearly always falling short, and sometimes had the wrong sign.", "The highest power factor is sought among the dopings of 10¹⁷ to 10²¹ per cm³ that give the coefficient the carriers' own sign, and leave the Fermi level within 0.5 eV of the gap.", "Doping only moves the Fermi level in the static crystal's bands, which is crude at 10²¹ per cm³. Phonon drag and polarons are left out, and whether the crystal can be so doped or so heated isn't calculated.", "The remaining notes are on the crystal's structure and ground state.", "A real form can lie above another if it is made at high pressure or temperature. DFT can also misrank two forms, as r²SCAN puts rutile above anatase, and hcp Co above bcc.", "With spin–orbit coupling a gap in r²SCAN is usually too narrow, so it needn't be nearer the real one than the gap without."], "structure": {"cell": {"a": 4.518}, "sites": [["K", "1a", 0, 0, 0], ["Hg", "1b", 0.5, 0.5, 0.5], ["F", "3c", 0, 0.5, 0.5]], "relaxed_in": "r²SCAN", "starting_structure": "a calculated one from the Materials Project"}, "values": {"net_doping_per_cm3": [1e+18, 1e+19, 1e+20, 1e+21], "seebeck_coefficient_microvolt_per_K": {"300 K": [675, 477, 278, 87], "600 K": [732, 533, 335, 138], "900 K": [764, 566, 367, 169]}, "seebeck_coefficient_with_scattering_by_density_of_states_microvolt_per_K": {"300 K": [673, 475, 277, 88], "600 K": [732, 534, 336, 139], "900 K": [766, 567, 369, 171]}, "conductivity_over_relaxation_time_1e18_per_ohm_m_s": {"300 K": [0.034, 0.34, 3.4, 33], "600 K": [0.033, 0.33, 3.3, 33], "900 K": [0.033, 0.33, 3.2, 32]}, "fermi_level_below_the_valence_band_top_eV": {"300 K": [-0.15, -0.09, -0.03, 0.07], "600 K": [-0.34, -0.22, -0.1, 0.06], "900 K": [-0.54, -0.36, -0.18, 0.04]}, "conductivity_mass_in_electron_masses": {"300 K": [0.82, 0.82, 0.82, 0.84], "600 K": [0.84, 0.84, 0.85, 0.87], "900 K": [0.87, 0.87, 0.87, 0.89]}, "seebeck_mass_in_electron_masses": {"300 K": [4.1, 4.1, 4.0, 3.0], "600 K": [3.2, 3.2, 3.1, 2.7], "900 K": [2.7, 2.7, 2.7, 2.4]}, "highest_power_factor_over_relaxation_time_1e10_W_per_m_K2_s": {"300 K": 35, "600 K": 64, "900 K": 91}, "doping_at_that_power_factor_per_cm3": {"300 K": 4e+20, "600 K": 7e+20, "900 K": 9e+20}, "seebeck_coefficient_at_that_power_factor_microvolt_per_K": {"300 K": 170, "600 K": 173, "900 K": 175}, "gap_of_these_bands_eV": 2.16}, "ground_state": {"method": "r²SCAN", "program": "dft", "energy_above_hull_meV_per_atom": 57, "magnetic_order": "none"}, "notes_on_the_results": {"notes": ["The bands are r²SCAN's, corrected by a fit to HSE06's own levels at 42 k-points. Near the edges the fit misses a point that is left out of it by about 1 meV, on average.", "The bands have a gap of 2.16 eV, against a gap of 0.96 eV in r²SCAN with spin–orbit coupling.", "Within 0.3 eV of their top, the valence bands have maxima at R (one valley, shared by 2 bands). Valleys with a barrier of under 15 meV between them count as one.", "The remaining notes are on the crystal's structure and ground state.", "The crystal lies 57 meV per atom above another structure of this formula, one from Alexandria in space group Pmma.", "At its size, the gap in r²SCAN is typically 20 to 40% too narrow, by our tests, and can be under half the real one."]}, "run_times": {"this_property": ["r²SCAN+SOC single point with band energies, 3 runs (5 atoms, 5×5×5 k-mesh): from 5 s (bands at 10 k-points) to 6 s (bands at 2 k-points) on 4 vCPUs (AMD EPYC), summing to 17 s.", "r²SCAN+SOC single point with band energies, 2 runs (5 atoms, 5×5×5 k-mesh): 6 s (bands at 88 k-points) and 7 s (bands at 96 k-points) on 16 vCPUs (AMD EPYC).", "Gaussian-process model of a hybrid's correction to the bands, 3 runs: 1 s each on 4 vCPUs (Intel Xeon), summing to 3 s.", "HSE06+SOC single point with band energies, 2 runs (5 atoms, 5×5×5 k-mesh, light settings): 30 s (bands at 18 k-points) and 31 s (bands at 14 k-points) on 16 vCPUs (AMD EPYC).", "BoltzTraP2, band interpolation and Boltzmann transport (5 atoms, 3 bands, 174 irreducible k-points): 4 s on 4 vCPUs (Intel Xeon).", "BoltzTraP2, band interpolation and search for valleys (5 atoms, 3 bands, 174 irreducible k-points): 3 s on 4 vCPUs (Intel Xeon).", "Together these used 22 vCPU-minutes."]}}